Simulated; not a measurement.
{"formula": "SrRhAl2", "space_group": "Cmcm", "property": "optical response and colour of a metal", "method": {"name": "r²SCAN", "program": "dft", "known_error": "In our tests on 21 metals, its reflectance near 633 nm missed the measured one by 4 percentage points in the median, but by 19 to 28 in copper, TiN and AuAl₂, and in an earlier test by 38 in VN."}, "notes": ["The spectrum is that of independent particles, without local fields or spin–orbit coupling. The free electrons' damping isn't calculated, but taken as 0.1 eV. The transitions between bands are smeared by 0.1 eV, and their lifetimes, which would smooth peaks and dips, are left out.", "A reflectance is a flat surface's at normal incidence, and the colour is that of its mirror reflection in daylight. They and ε are means over polarisations. The film is free-standing and has that mean ε, and the sunlight is AM1.5G. The sphere is far smaller than the wavelength, and a value for a range is a mean over photon energy. The dip is the lowest clear local minimum from 390 to 750 nm, and its place is only rough.", "The lowest plasmon is taken as the first energy at which ε₁ rises through zero with an ε₂ under 2, or under 5 if that zero is sharp. The strongest peak of energy loss can lie far higher. Over 8 eV ε₁ often grazes zero, so the plasmon can be many eV wide, and another zero could have counted. Its energy hasn't been tested against measurement."], "structure": {"cell": {"a": 4.225, "b": 11.455, "c": 7.299}, "sites": [["Sr", "4c", 0, 0.0471, 0.25], ["Rh", "4c", 0, 0.782, 0.25], ["Al", "8f", 0, 0.3142, 0.0625]], "relaxed_in": "r²SCAN", "starting_structure": "a calculated one from the Alexandria database"}, "values": {"unscreened_plasma_energy_of_free_electrons_eV": 4.43, "least_unscreened_plasma_energy_over_polarisations_eV": 2.48, "polarisation_of_plasmon_and_onset": "along a", "lowest_plasmon_eV": 13.36, "interband_onset_eV": null, "reflectance_percent": {"450 nm": 38, "550 nm": 49, "633 nm": 61, "650 nm": 62}, "permittivity_at_633_nm": {"ε1": -5.1, "ε2": 7.0}, "dip_in_reflectance": {"wavelength_nm": 390, "reflectance_percent": 34}, "interband_ε2": {"0.5 eV": 64, "0.75 eV": 36, "1 eV": 26, "1.25 eV": 23, "1.5 eV": 13, "2 eV": 6.7, "3 eV": 6.4, "5 eV": 4.5}, "plasmonic_quality_−ε1/ε2_at_633_nm": 0.73, "colour_CIELAB": {"L*": 76, "a*": 5, "b*": 14, "C*": 15}, "sunlight_absorbed_by_an_opaque_piece_percent": 40, "daylight_through_a_10_nm_film_percent": 49, "width_of_hyperbolic_range_eV": 0.0, "absorption_of_a_small_sphere_in_water_um2_per_um3": {"400 to 700 nm": 31, "700 to 1350 nm": 6.1}, "mean_interband_ε2_from_800_to_2500_nm": 30}, "ground_state": {"method": "r²SCAN", "program": "dft", "energy_above_hull_meV_per_atom": 31, "magnetic_order": "none"}, "notes_on_the_results": {"notes": ["The free electrons' plasma energy is 4.43 eV (5.3 along a, 2.5 along b and 5.0 along c). The plasmon is given for light polarised along a, where the crystal conducts best. That polarisation's ε₁ first rises through zero at 3.29 eV, but with an ε₂ of 5.6 that is too damped to count as a plasmon. The lowest zero that is sharp, or has little loss, is the plasmon at 13.36 eV.", "For light polarised along a, the ε₂ of the transitions between bands is already over 1 at 0.3 eV, the lowest energy that is looked at, so no onset is given. A clear window, in which it stays under 1 just above the plasmon, is looked for only where the plasmon lies under 5 eV.", "At 633 nm, by axis, ε is −10 + 4.8i along a, 2.6 + 9.8i along b and −7.8 + 6.5i along c. Depending on the polarisation, it reflects 79% along a, 37% along b and 67% along c, a contrast of 41 points by the unrounded values.", "The absorption of a small sphere of it in water has no strong, clear peak between 0.5 and 5 eV, but rises to 80 μm² per μm³ by 5 eV. The sphere's plasmon needs ε₁ near −3.5 and a small ε₂.", "From 3.88 eV to 7.41 eV, ε₁ is negative for one polarisation and positive for another, and that is the widest of several such stretches. But to count as hyperbolic it has to be larger in size than ε₂ in both, and no such range is 0.05 eV wide. Within that stretch it comes nearest at 5.12 eV, where ε is 0.40 + 5.8i along a, 1.6 + 4.2i along b and −1.5 + 3.7i along c."]}, "run_times": {"this_property": ["r²SCAN single point with independent-particle optics (8 atoms, 320 k-points, 80-point k-mesh for the optics, 106 bands, k·p interpolation between the k-points): 63 s on 4 vCPUs (AMD EPYC)."]}}